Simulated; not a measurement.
{"formula": "BaNi2Ga", "space_group": "R-3m", "property": "plasma frequency and Fermi velocity", "method": {"name": "r²SCAN", "program": "The DFT code and BoltzTraP2 26.3.1", "known_error": "In our tests on 28 metals, its plasma frequencies missed the measured ones by 13% in the median and were mostly too high, most of all in the magnets Fe and FeSn, at 1.7 and 2.6 times the measured."}, "notes": ["BoltzTraP2 interpolated the bands from 1887 irreducible k-points. The sums over the Fermi surface are at 300 K, without spin–orbit coupling. The plasma frequency is Drude's, unscreened. All electrons are taken to have one mean free path λ, which isn't calculated. Correlations that make electrons heavier are left out."], "structure": {"cell": {"a": 4.184, "c": 16.451}, "sites": [["Ba", "3a", 0, 0, 0], ["Ni", "6c", 0, 0, 0.1828], ["Ga", "3b", 0, 0, 0.5]], "relaxed_in": "r²SCAN", "starting_structure": "a calculated one from the Open Quantum Materials Database"}, "values": {"plasma_frequency_eV": 3.7, "rms_fermi_velocity_1e5_m_per_s": 4.83, "resistivity_times_mean_free_path_1e-16_ohm_m2": 19.0, "lowest_plasma_frequency_eV": 1.79, "highest_plasma_frequency_eV": 4.35, "resistivity_times_mean_free_path_along_best_axis_1e-16_ohm_m2": 14.2, "resistivity_times_mean_free_path_along_worst_axis_1e-16_ohm_m2": 58.0}, "ground_state": {"method": "r²SCAN", "program": "dft", "energy_above_hull_meV_per_atom": 0, "magnetic_order": "none"}, "notes_on_the_results": {"notes": ["The plasma frequency is 4.35 eV in the ab plane and 1.79 along c, with a root mean square of 3.70. On their own k-mesh, these sums have 0.47 states per eV and atom at the Fermi level.", "The resistivity times λ is 14.2 × 10⁻¹⁶ Ω m² in the ab plane and 58.0 along c, with a harmonic mean of 19.0."]}, "run_times": {"this_property": ["r²SCAN single point with band energies, 5 runs (4 atoms, 675 k-points): from 14 s (bands at 133 k-points) to 23 s (bands at 320 k-points) on 4 vCPUs (AMD EPYC), summing to 96 s.", "r²SCAN single point with band energies, 2 runs (4 atoms, 675 k-points): 8 s (bands at 786 k-points) and 14 s (bands at 1,887 k-points) on 16 vCPUs (AMD EPYC).", "BoltzTraP2, band interpolation and Boltzmann transport, 4 runs (4 atoms, 3 bands): from 5 s (133 irreducible k-points) to 20 s (1,887 irreducible k-points) on 4 vCPUs (Intel Xeon), summing to 37 s.", "Together these used 15 vCPU-minutes."]}}